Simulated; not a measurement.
{"formula": "ZnSiP2", "space_group": "I-42d", "property": "the elastic constants, and the bulk, shear and Young's moduli, in a hybrid", "method": {"name": "small strains in a hybrid, starting from the crystal as relaxed in r²SCANh", "program": "dft", "run_in": "r²SCANh", "as_run": ["The DFT code strained the relaxed crystal in r²SCANh. Its stresses are corrected for a coarse k-mesh by runs of r²SCAN."], "in_general": "The crystal is strained slightly along each independent direction, in the hybrid that relaxed it and its own magnetic order. Each cell's atoms are relaxed on a coarse k-mesh, and r²SCAN's change of stress on a fine one corrects for that, except in a magnetic or correlated insulator, or where a strain nearly closes r²SCAN's gap. The moduli are Hill's means at 0 K. The DFT code relaxes the crystal and each strained cell's atoms, and gives the stresses. Our own scripts combine them and fit the constants."}, "notes": ["The DFT code strained the relaxed crystal in r²SCANh. Its stresses are corrected for a coarse k-mesh by runs of r²SCAN."], "structure": {"cell": {"a": 5.378, "c": 10.455}, "sites": [["Zn", "4a", 0, 0, 0], ["Si", "4b", 0, 0, 0.5], ["P", "8d", 0.268, 0.25, 0.125]], "relaxed_in": "r²SCANh", "starting_structure": "a calculated one from the Open Quantum Materials Database"}, "values": {"bulk_modulus_in_GPa": 95, "shear_modulus_in_GPa": 61, "Young's_modulus_in_GPa": 150}, "notes_on_the_results": {"notes": ["Elastic constants in GPa (atoms relaxed under strains of about 1%, x along a and y in the plane of a and b): C₁₁ = 152, C₁₂ = 63.2, C₁₃ = 69.1, C₃₃ = 150, C₄₄ = 78.3, C₆₆ = 75.8.", "A polycrystal, by Hill's mean: bulk modulus 95.2 GPa, shear modulus 60.6 GPa, Young's modulus 150 GPa, Poisson's ratio 0.24.", "Held at the hybrid's lattice and not its own, and with its atoms relaxed, r²SCAN gives a bulk modulus of 94.0 GPa and a shear modulus of 59.9 GPa."]}, "run_times": {"this_calculation": ["r²SCAN relaxation in a fixed cell for the elastic constants, 3 runs (8 atoms, 147 k-points): from 9 s (2 steps) to 17 s (4 steps) on 4 vCPUs (AMD EPYC), summing to 41 s.", "r²SCAN relaxation in a fixed cell for the elastic constants, 2 runs (8 atoms, 147 k-points, 5 steps): 11 to 16 s each on 16 vCPUs (Intel Xeon).", "r²SCANh relaxation in a fixed cell for the elastic constants, 4 runs (8 atoms, 32 k-points, 2 steps): 7 to 18 s each on 16 vCPUs, summing to 42 s.", "r²SCAN single point for the elastic constants, 8 runs (8 atoms): from 5 s (32 k-points) to 8 s (147 k-points) on 4 vCPUs (AMD EPYC), summing to 50 s.", "Together these used 24 vCPU-minutes."]}}